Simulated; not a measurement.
{"formula": "MnFeF5·2H2O", "space_group": "Imma", "property": "orbital make-up of the electronic states", "method": {"name": "r²SCAN+U (U = 1.7 eV on Mn and 2.5 eV on Fe), with Löwdin's projections of the states", "program": "our DFT code", "known_error": "In our tests on eleven compounds of Cr to Ni, VASP's U, which acts on other orbitals than our DFT code's, gave the d states 1 to 9 points more of the valence edge, in one made the lowest empty state another band's, and moved the d states' centre up by up to 0.4 eV and the anion's p down by up to 0.6 in the five where those were compared, while another choice of orbitals often changes a share by 10 to 60% of itself."}, "notes": ["Our DFT code projects the states on free atoms' orbitals, made orthogonal by Löwdin's method, and our own script averages over energy, so counts and shares are approximate.", "A shell's centre is the mean energy of the middle 80% of its filled states, over all its element's atoms, and its marks are the means around their 10% and 90% points. Its count includes its share of the bonds, so a formally empty shell has one too.", "What a shell has below the lowest energy that is counted, as in the 2s bands of N, O and F, is left out, so its count can be short.", "Energies are from the valence-band top, and states are counted down to −12 eV. A shell may have gaps between its marks, so its centre is a mean and needn't be a level. Weight in a distant band can pull a mark far out, and the centre too.", "The U lowers the filled states of the shell that it acts on and raises the empty ones, so these figures depend on its size.", "The shares of the highest filled and the lowest empty state are means over any states that are degenerate with them. Those within 0.3 eV can differ, since a flatter band nearby can outweigh that state.", "The rest of the states lies in shells that aren't named, such as most elements' outer s, or in no orbital, as between the atoms. Most metals' empty p shells aren't projected on, so their neighbours' counts and shares take in part of that weight.", "The remaining notes are on the crystal's structure and ground state.", "In our tests on five chlorides and bromides, the gap in r²SCAN with a U was up to 1.5 eV too narrow. We have tested no fluoride, whose gap may be several eV too narrow.", "r²SCAN+U can choose the wrong magnetic order, or give one to a crystal that really has none."], "caution": "The crystal's structure or ground state is in some doubt; see the notes after the results.", "structure": {"cell": {"a": 7.58, "b": 10.953, "c": 6.614}, "sites": [["Mn", "4a", 0, 0, 0], ["Fe", "4c", 0.25, 0.25, 0.25], ["O", "8h", 0, 0.0678, 0.6948], ["H", "16j", 0.1024, 0.0897, 0.6142], ["F", "4e", 0, 0.25, 0.3269], ["F", "16j", 0.2085, 0.1243, 0.0504]], "relaxed_in": "r²SCAN+U (U = 1.7 eV on Mn and 2.5 eV on Fe)", "starting_structure": "a measured one from the Crystallography Open Database"}, "values": {"filled_shells": {"Mn 3d": {"electrons_per_atom": 5.1, "centre_eV": -1.72, "lower_mark_eV": -5.1, "upper_mark_eV": -0.2}, "Fe 3d": {"electrons_per_atom": 5.5, "centre_eV": -6.98, "lower_mark_eV": -8.4, "upper_mark_eV": -3.1}, "O 2p": {"electrons_per_atom": 5.1, "centre_eV": -4.79, "lower_mark_eV": -8.2, "upper_mark_eV": -1.9}, "H 1s": {"electrons_per_atom": 0.3, "centre_eV": -7.84, "lower_mark_eV": -8.4, "upper_mark_eV": -5.5}, "F 2p": {"electrons_per_atom": 5.7, "centre_eV": -4.38, "lower_mark_eV": -6.4, "upper_mark_eV": -3.0}}, "shares_within_0.3_eV_of_the_valence_band_top_percent": {"Mn 3d": 70, "F 2p": 14, "O 2p": 9, "Fe 3d": 2, "the rest": 4}, "shares_within_0.3_eV_of_the_conduction_band_bottom_percent": {"Fe 3d": 92, "F 2p": 6, "Mn 3d": 1, "the rest": 1}, "shares_of_the_highest_filled_state_percent": {"Mn 3d": 68, "O 2p": 14, "F 2p": 12, "H 1s": 1, "the rest": 5}, "shares_of_the_lowest_empty_state_percent": {"Fe 3d": 95, "F 2p": 4}}, "ground_state": {"method": "r²SCAN+U", "program": "our DFT code", "energy_above_hull_meV_per_atom": 0, "magnetic_order": "ferrimagnetic"}, "notes_on_the_results": {"notes": ["The remaining notes are on the crystal's structure and ground state.", "A non-collinear magnetic order, of which none was calculated, is likely to be lower."]}, "run_times": {"this_property": ["Our DFT code, r²SCAN+U single point with density of states (26 atoms, 5×5×5 k-mesh, 11×11×11 k-mesh for the density of states, spin-polarised): 91 s on 16 vCPUs (AMD EPYC)."]}}